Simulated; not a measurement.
{"subject": "Diffusion of one Mo adatom on Cu(100) with Bi in a quarter of its top layer", "series": ["Adatoms on Cu(100) with Bi in a quarter of its top layer, in which the adatom changes", "Mo adatoms on Cu(100), with a solute in a quarter of its top layer, in which the solute changes"], "substrate": "The cell has Bi₄Cu₇₆ and one adatom, in 10.07 × 10.07 Å at 90°, and is 22.6 Å high. It was cut from the fcc crystal (a = 3.561 Å in r²SCAN+rVV10), with close-packed rows along x, and its lowest 32 atoms are held. The added element's arrangement is a chosen model, p(2×2), and wasn't compared with others, such as mixed, clustered or misfitted ones. The clean slab was relaxed in each semilocal method, also from one random shake, which found nothing lower by over 0.02 eV. No other reconstruction was tried, whatever the real face does.", "method": {"r²SCAN+rVV10": "Plane-wave PAW in the DFT code, with a cutoff of 450 eV (the middle of a smooth one), 3 × 3 k-points centred on Γ, Gaussian smearing of 0.15 eV extrapolated to zero, and a dipole correction. Spin is collinear, with a free moment. Each site and saddle is converged to 0.03 eV/Å on DFT's own forces, and each saddle's DFT curvature along its path is negative or nearly zero, unless a doubt says otherwise. Forces had an SCF tolerance of 1e-6 eV an atom, which is looser than the default. Each energy had the default, and the program's search for lower electronic states.", "PBEsol": "Converged in the same way at its own lattice constant (+0.1%), with a cutoff of 420 eV. Its points began at r²SCAN+rVV10's, and it had no search of its own for other sites or paths.", "RPBE": "Converged in the same way at its own lattice constant (+3.2%), with a cutoff of 420 eV. Its points began at r²SCAN+rVV10's, and it had no search of its own for other sites or paths.", "search": "The learned potential PET-MAD-S v1.6.0 and then PET-OMat-S v1.0.0, corrected to this case's 44 r²SCAN+rVV10 points, proposed the structures. From 10 unlike places it found 0 sites and traced 0 paths between sites. Exchange with the surface's atoms isn't covered. Every energy here is DFT's, but which sites a saddle joins, and the stability of each point in other directions, rest on that corrected potential.", "left_out": "The energies have no zero-point or thermal part, and no spin–orbit coupling. The cell is neutral, and the surface has no defects but those named."}, "known_errors": ["No measurement on a strained, capped, alloyed or partly covered metal was compared. Against 87 measured barriers on flat faces, mostly of metals, r²SCAN+rVV10's median error is 26% (0.08 eV), more often too high than too low, which misses our mark of 20%. Between cases that share an adatom or a substrate and differ by over 0.1 eV, it has the right order in 169 of 186 pairs, with a mean error of 47% of the mean difference. The measurements have errors too, and those of different laboratories sometimes differ severalfold. On the 67 that all three have, the median errors are 25% in r²SCAN+rVV10, 26% in PBEsol and 19% in RPBE.", "Against 26 measured adsorption energies of metal atoms, nearly all on metals, r²SCAN+rVV10's median error is 26% (0.53 eV; always guessing the measured median gives 15%), and it binds too strongly in 21. That misses our mark of 10%.", "A harder search from other starts, begun on another potential, was made for 24 random cases of this sort. It changed none of 31 barriers by over 0.03 eV, and 2 more had a value in only one of the searches. Rearranged structures are only met by chance, and it met one over 0.1 eV below the usual search's lowest in 1 of those cases. In one its lowest site was 1.6 eV (20%) higher.", "In 15 random cases on flat metals, two more layers with a finer k-mesh and more vacuum changed barriers by a mean of 0.01 eV (2% of their mean size) and at most 0.03 eV, and adsorption energies by a mean of 0.04 eV (1% or less of their mean size) and at most 0.14 eV. In 1 case the larger cell gave no barrier. In one more the two cells' lowest sites were unlike structures, 2.8 eV apart.", "In 11 random cases on flat metals, a wider cell changed barriers by a mean of 0.01 eV (3% of their mean size) and at most 0.07 eV, and adsorption energies by a mean of 0.04 eV (1% of their mean size) and at most 0.11 eV. In one more the two cells' lowest sites were unlike structures, 1.1 eV apart."], "meanings": "An adsorption energy is from the clean slab and the free atom, and is negative where the atom binds. A barrier for hopping is the highest saddle on the lowest route that was found from the adatom's lowest site to a copy of it, less that site's energy. A structure counts as rearranged, and not as a site, if an atom of the slab has left its place, or if the adatom lies over 2 Å below where it would touch the slab from above (by covalent radii).", "energies_eV": {"adsorption energy in the rearranged structure": {"r²SCAN+rVV10": -4.356, "PBEsol": -5.454, "RPBE": -4.086}}, "not_found": ["r²SCAN+rVV10 has no barrier for hopping in the easiest direction, as the starts that were followed sank or reacted on the learned potential. That is no proof that DFT has no site on the surface."], "agreement_between_methods": ["They agree on the sign of each energy that more than one of them gives."], "sites_and_saddles_in_r²SCAN+rVV10": {"rearranged structure": {"nearest_neighbours_A": "1 Cu at 2.51, 1 Cu at 2.56, 1 Cu at 2.57, 1 Cu at 2.58, 1 Bi at 2.71, 2 Cu at 2.73, 1 Cu at 2.76, 1 Bi at 2.77", "height_over_the_clean_slab's_outermost_atom_A": -0.73, "most_displaced_atom_of_the_slab": "Bi, by 4.10 Å, with its neighbours 1 Cu at 2.66, 1 Mo at 2.71, 2 Cu at 2.75 Å", "adatom's_Bader_charge_e": 0.51, "adatom's_Hirshfeld_moment_muB": 0.0, "change_in_the_work_function_eV": 0.11, "atoms_around_the_adatom_A": "Mo 0.00 0.00 0.00; Cu 0.31 -2.49 -0.18; Cu -1.00 1.28 -1.98; Cu 0.29 2.55 -0.13; Cu -1.02 -1.25 -2.01; Bi 1.54 1.17 1.89; Cu 2.72 -0.03 -0.17; Cu 1.49 -1.23 -1.93; Cu 1.49 1.27 -1.94; Bi -2.56 -0.02 1.04; Cu -2.17 -2.44 -0.18; Cu -2.21 2.44 -0.18; Cu 0.26 0.02 -3.73; Cu 2.79 -2.50 -0.19; Cu 2.82 2.51 -0.14; Cu -3.50 -1.22 -1.91; Cu -3.50 1.26 -1.92"}}, "clean_surface": {"work_function_eV": {"r²SCAN+rVV10": 4.19, "PBEsol": 4.13, "RPBE": 3.93}}, "free_atom": {"moment_muB": {"r²SCAN+rVV10": 6.0, "PBEsol": 6.0, "RPBE": 6.0}}, "run_times": ["r²SCAN+rVV10 relaxation of a bulk metal in the DFT code (1 atoms): 8 s on 8 vCPUs (AMD EPYC).", "r²SCAN+rVV10 relaxation of a clean slab (80 atoms): 392 s on 16 vCPUs (AMD EPYC).", "search for sites and paths on the learned potential PET-MAD-S v1.6.0 (81 atoms): 520 s on 8 vCPUs (Intel Xeon).", "r²SCAN+rVV10 single points that steer the search in the DFT code, 7 runs (81 atoms): 172 to 390 s each on 16 vCPUs (AMD EPYC, AMD EPYC 9755, Intel Xeon).", "search for sites and paths on the learned potential PET-OMat-S v1.0.0, corrected to the DFT points so far, 3 runs (81 atoms): 144 to 813 s each on 8 vCPUs (AMD EPYC, Intel Xeon).", "r²SCAN+rVV10 points that settle a minimum, and its search for lower states, in the DFT code, 3 runs (81 atoms): 882 to 2,303 s each on 16 vCPUs (AMD EPYC, AMD EPYC 9755, Intel Xeon).", "r²SCAN+rVV10 points that settle a saddle, and its search for lower states, in the DFT code, 2 runs (81 atoms): 563 to 962 s each on 16 vCPUs (AMD EPYC).", "r²SCAN+rVV10 single point of a clean slab, with the search for lower states, in the DFT code (80 atoms): 798 s on 16 vCPUs (AMD EPYC).", "r²SCAN+rVV10 states of a free atom in the DFT code (1 atoms): 25 s on 8 vCPUs (AMD EPYC).", "PBEsol relaxation of a bulk metal in the DFT code (1 atoms): 7 s on 8 vCPUs (AMD EPYC).", "PBEsol relaxation of a clean slab, 2 runs (80 atoms): 27 to 393 s each on 16 vCPUs (AMD EPYC).", "PBEsol single point of a clean slab, with the search for lower states, in the DFT code (80 atoms): 368 s on 16 vCPUs (Intel Xeon).", "PBEsol states of a free atom in the DFT code (1 atoms): 10 s on 8 vCPUs (AMD EPYC).", "PBEsol points that settle a minimum, and its search for lower states, in the DFT code (81 atoms): 488 s on 16 vCPUs (AMD EPYC).", "RPBE relaxation of a bulk metal in the DFT code (1 atoms): 6 s on 8 vCPUs (AMD EPYC).", "RPBE relaxation of a clean slab, 2 runs (80 atoms): 34 to 374 s each on 16 vCPUs (AMD EPYC, Intel Xeon).", "RPBE single point of a clean slab, with the search for lower states, in the DFT code (80 atoms): 444 s on 16 vCPUs (AMD EPYC).", "RPBE states of a free atom in the DFT code (1 atoms): 9 s on 8 vCPUs (AMD EPYC).", "RPBE points that settle a minimum, and its search for lower states, in the DFT code (81 atoms): 571 s on 16 vCPUs (Intel Xeon)."]}